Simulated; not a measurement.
{"formula": "Sr2H3I", "space_group": "P-3m1", "property": "Seebeck coefficient against doping and temperature", "of": {"carriers": "electrons"}, "method": {"name": "Boltzmann equation at a constant relaxation time, on r²SCAN's bands with spin–orbit coupling", "program": "The DFT code and BoltzTraP2 26.3.1", "known_error": "In our only tests with gaps over 1 eV in r²SCAN, on three oxides and TiCoSb, whose gaps reach 2.2 eV, it fell short of all 14 measured coefficients, typically by a third."}, "notes": ["BoltzTraP2 interpolated the bands from 310 k-points that symmetry leaves distinct, and misses further points near the edges by about 4 meV.", "Each mass is that of one parabolic band with as many electrons and the same conductivity or Seebeck coefficient.", "The values without an axis are for grains of all orientations side by side.", "While one sign of carrier conducts, the coefficient depends on how the relaxation time changes with energy, and not on its length. The second set of values has scattering in proportion to the density of states, which in doped crystals missed measurements by more, nearly always falling short, and sometimes had the wrong sign.", "Doping only moves the Fermi level in the static crystal's bands, which is crude at 10²¹ per cm³. Phonon drag and polarons are left out, and whether the crystal can be so doped or so heated isn't calculated.", "The remaining notes are on the crystal's structure and ground state.", "The gap in r²SCAN is typically 20 to 30% too narrow, by our tests."], "caution": "Some of these results are doubtful; see the notes after them.", "structure": {"cell": {"a": 4.237, "c": 7.672}, "sites": [["Sr", "2d", "1/3", "2/3", 0.1785], ["H", "1a", 0, 0, 0], ["H", "2d", "1/3", "2/3", 0.8568], ["I", "1b", 0, 0, 0.5]], "relaxed_in": "r²SCAN", "starting_structure": "a calculated one from the Materials Project"}, "values": {"net_doping_per_cm3": [1e+18, 1e+19, 1e+20, 1e+21], "seebeck_coefficient_microvolt_per_K": {"300 K": [-644, -446, -251, -94], "600 K": [-732, -534, -338, -153], "900 K": [-778, -580, -382, -190]}, "seebeck_coefficient_with_scattering_by_density_of_states_microvolt_per_K": {"300 K": [-601, -403, -210, -61], "600 K": [-685, -487, -290, -114], "900 K": [-734, -535, -338, -151]}, "seebeck_coefficient_by_axis_microvolt_per_K": {"a": {"300 K": [-646, -448, -253, -96], "600 K": [-734, -536, -340, -155], "900 K": [-780, -582, -384, -192]}, "c": {"300 K": [-642, -444, -250, -92], "600 K": [-730, -532, -335, -152], "900 K": [-776, -578, -380, -188]}}, "conductivity_over_relaxation_time_1e18_per_ohm_m_s": {"300 K": [0.044, 0.44, 4.4, 43], "600 K": [0.042, 0.42, 4.2, 41], "900 K": [0.04, 0.4, 4.0, 38]}, "conductivity_over_relaxation_time_by_axis_1e18_per_ohm_m_s": {"a": {"300 K": [0.034, 0.34, 3.4, 33], "600 K": [0.033, 0.33, 3.3, 32], "900 K": [0.031, 0.31, 3.1, 30]}, "c": {"300 K": [0.065, 0.65, 6.5, 61], "600 K": [0.061, 0.61, 6.1, 59], "900 K": [0.057, 0.57, 5.7, 54]}}, "fermi_level_above_the_conduction_band_bottom_eV": {"300 K": [-0.13, -0.07, -0.01, 0.1], "600 K": [-0.31, -0.2, -0.07, 0.08], "900 K": [-0.52, -0.34, -0.16, 0.05]}, "conductivity_mass_in_electron_masses": {"300 K": [0.64, 0.64, 0.64, 0.66], "600 K": [0.66, 0.66, 0.67, 0.69], "900 K": [0.71, 0.71, 0.71, 0.74]}, "seebeck_mass_in_electron_masses": {"300 K": [3.2, 3.2, 3.2, 3.3], "600 K": [3.2, 3.2, 3.2, 3.1], "900 K": [3.0, 3.0, 3.0, 2.9]}, "highest_power_factor_over_relaxation_time_1e10_W_per_m_K2_s": {"300 K": 38, "600 K": 96, "900 K": 140}, "doping_at_that_power_factor_per_cm3": {"300 K": 7e+20, "600 K": 1e+21, "900 K": 1e+21}, "seebeck_coefficient_at_that_power_factor_microvolt_per_K": {"300 K": -114, "600 K": -153, "900 K": -190}, "gap_of_these_bands_eV": 2.65}, "ground_state": {"method": "r²SCAN", "program": "dft", "energy_above_hull_meV_per_atom": 2, "magnetic_order": "none"}, "notes_on_the_results": {"notes": ["The bands have a gap of 2.65 eV, against a gap of 2.65 eV without spin–orbit coupling.", "Within 0.3 eV of their bottom, the conduction bands have minima at a point near k = (0.18, 0.17, 0.5) (6 valleys), at a point near k = (0.36, 0.27, 0) (2 valleys) and at L (3 valleys, 0.08 eV higher). Here k is in the reciprocal axes of the conventional cell. Valleys with a barrier of under 15 meV between them count as one.", "The highest power factor is sought among the dopings of 10¹⁷ to 10²¹ per cm³ that give the coefficient the carriers' own sign, and leave the Fermi level within 0.5 eV of the gap. At 600 and 900 K it is still rising at one of those limits."]}, "run_times": {"this_property": ["r²SCAN+SOC single point with band energies, 3 runs (6 atoms, 81 k-points): from 5 s (bands at 44 k-points) to 14 s (bands at 190 k-points) on 16 vCPUs (AMD EPYC), summing to 25 s.", "BoltzTraP2, band interpolation and Boltzmann transport (6 atoms, 6 bands, 310 irreducible k-points): 8 s on 4 vCPUs (AMD EPYC).", "BoltzTraP2, band interpolation and search for valleys (6 atoms, 6 bands, 310 irreducible k-points): 5 s on 4 vCPUs (AMD EPYC).", "Together these used 7.5 vCPU-minutes."]}}